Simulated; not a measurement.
{"formula": "Mn(BH4)2", "space_group": "I4_1/acd", "property": "altermagnetism and spin splitting", "method": {"name": "r²SCAN", "program": "dft", "known_error": "Its classing of a given order agreed with a second analysis for all 137 antiferromagnets in our tests, so it is as sure as the calculated order and structure."}, "notes": ["In the calculated order, spins are opposed in all of the Mn–Mn pairs at 4.88 Å and in none at 5.33 Å. The real crystal's pattern can be another.", "The remaining notes are on the crystal's structure and ground state.", "The measured crystal that matches it was made under high pressure, and may be only metastable at normal pressure.", "r²SCAN can choose the wrong magnetic order, or give one to a crystal that really has none."], "caution": "The crystal's structure or ground state is in some doubt; see the notes after the results.", "structure": {"origin_choice": 2, "cell": {"a": 7.534, "c": 12.436}, "sites": [["Mn", "8b", 0, 0.25, 0.125], ["B", "16e", 0.0352, 0, 0.25], ["H", "32g", 0.0611, 0.0038, 0.8294], ["H", "32g", 0.1197, 0.1184, 0.9954]], "relaxed_in": "r²SCAN", "starting_structure": "a measured one from the Crystallography Open Database"}, "values": {"is_altermagnet": false, "largest_spin_moment_within_a_sphere_μB": 4.0, "best_other_order_less_best_altermagnet_meV_per_magnetic_atom": -1.4}, "ground_state": {"method": "r²SCAN", "program": "dft", "energy_above_hull_meV_per_atom": 2, "magnetic_order": "antiferromagnetic"}, "notes_on_the_results": {"notes": ["It isn't an altermagnet, since an inversion takes one spin's atoms to the other's, which makes the two spins' bands the same at every k-point. Of the orders that were searched, the best altermagnet lies 1.4 meV per Mn higher. That compares the best order of each sort on the structure and k-points of the search's rougher runs, and so leaves out what each gains by relaxing.", "The remaining notes are on the crystal's structure and ground state.", "Its volume ends 6% smaller than in the measured structure from which it began, which is beyond the usual error.", "Without a U, the gap in r²SCAN of a compound with moments on an open d shell can be several times too narrow."]}}